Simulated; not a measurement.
{"formula": "La2TiPd9", "space_group": "P4/mmm", "property": "plasma frequency and Fermi velocity", "method": {"name": "r²SCAN", "program": "The DFT code and BoltzTraP2 26.3.1", "known_error": "In our tests on 28 metals, its plasma frequencies missed the measured ones by 13% in the median and were mostly too high, most of all in the magnets Fe and FeSn, at 1.7 and 2.6 times the measured."}, "notes": ["BoltzTraP2 interpolated the bands from 266 irreducible k-points. The sums over the Fermi surface are at 300 K, without spin–orbit coupling. The plasma frequency is Drude's, unscreened. All electrons are taken to have one mean free path λ, which isn't calculated. Correlations that make electrons heavier are left out."], "structure": {"cell": {"a": 4.109, "c": 12.259}, "sites": [["La", "2g", 0, 0, 0.3266], ["Ti", "1a", 0, 0, 0], ["Pd", "1c", 0.5, 0.5, 0], ["Pd", "2e", 0, 0.5, 0.5], ["Pd", "2h", 0.5, 0.5, 0.3233], ["Pd", "4i", 0, 0.5, 0.1459]], "relaxed_in": "r²SCAN", "starting_structure": "a calculated one from the Alexandria database"}, "values": {"plasma_frequency_eV": 3.6, "rms_fermi_velocity_1e5_m_per_s": 5.68, "resistivity_times_mean_free_path_1e-16_ohm_m2": 23.9, "lowest_plasma_frequency_eV": 3.52, "highest_plasma_frequency_eV": 3.76, "resistivity_times_mean_free_path_along_best_axis_1e-16_ohm_m2": 22.7, "resistivity_times_mean_free_path_along_worst_axis_1e-16_ohm_m2": 26.8}, "ground_state": {"method": "r²SCAN", "program": "dft", "energy_above_hull_meV_per_atom": 21, "magnetic_order": "none"}, "notes_on_the_results": {"notes": ["The plasma frequency is 3.52 eV in the ab plane and 3.76 along c, with a root mean square of 3.60. On their own k-mesh, these sums have 0.27 states per eV and atom at the Fermi level.", "The resistivity times λ is 22.7 × 10⁻¹⁶ Ω m² in the ab plane and 26.8 along c, with a harmonic mean of 23.9."]}, "run_times": {"this_property": ["r²SCAN single point with band energies, 5 runs (12 atoms, 200 k-points): from 31 s (bands at 50 k-points) to 2.1 min (bands at 112 k-points) on 4 vCPUs, summing to 6.0 min.", "BoltzTraP2, band interpolation and Boltzmann transport, 3 runs (12 atoms, 4 bands): from 5 s (50 irreducible k-points) to 6 s (266 irreducible k-points) on 4 vCPUs (Intel Xeon), summing to 16 s.", "Together these used 25 vCPU-minutes."]}}